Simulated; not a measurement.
{"formula": "Na2PuTiSe4", "space_group": "P2/m", "property": "band gap", "method": {"name": "HSE06, without phonons or spin–orbit coupling", "program": "dft", "known_error": "We have no test on such magnets, and in our tests on four magnetic dioxides of actinides HSE06 missed the measured gap by 0.3 eV on average."}, "notes": ["The least direct gap is taken within one spin.", "HSE06 can hold up moments and open a false gap in a compound that is really a metal, as many with one d electron or a mixed valence are.", "HSE06 with spin–orbit coupling isn't set up here for magnets.", "Spin–orbit coupling, which is left out, splits a partly filled f shell, and may change this gap markedly.", "Coordinates of k are in the reciprocal axes of the conventional cell.", "The remaining notes are on the crystal's structure and ground state.", "A partly filled 5f shell has several states in r²SCAN, and a calculation can end in one that is up to 0.1 eV per atom above the lowest, with another gap and another ranking of the magnetic orders.", "r²SCAN puts the filled 5f levels of plutonium too high and the empty ones too low, which can close a gap, and then makes its magnetic order unreliable.", "The ground state's two gaps alone don't show whether spin–orbit coupling has inverted the bands.", "r²SCAN can give a metal moments that are too large, or that the real one lacks, and can choose the wrong order."], "caution": "Some of these results are doubtful; see the notes after them.", "values": {"band_gap_eV": 0.96, "gap_type": "indirect", "valence_top_at": "Γ", "conduction_bottom_at": "zone-boundary point k = (0.5, 0.5, −0.5)", "least_direct_gap_eV": 1.58, "least_direct_gap_at": "Γ", "band_gap_with_spin_orbit_eV": null}, "structure": {"cell": {"a": 6.856, "b": 4.003, "c": 7.349, "beta": 108.26}, "sites": [["Na", "1a", 0, 0, 0], ["Na", "1e", 0.5, 0.5, 0], ["Pu", "1f", 0, 0.5, 0.5], ["Ti", "1g", 0.5, 0, 0.5], ["Se", "2m", 0.261, 0, 0.7322], ["Se", "2n", 0.2794, 0.5, 0.2827]], "relaxed_in": "r²SCAN", "starting_structure": "a calculated one from the Alexandria database"}, "ground_state": {"method": "r²SCAN", "program": "dft", "energy_above_hull_meV_per_atom": 40, "band_gap_eV": 0.0, "band_gap_with_spin_orbit_eV": 0.07, "magnetic_order": "ferromagnetic", "kind_of_order_is_decided_in_this_method": false}, "notes_on_the_results": {"notes": ["Both edges belong to the majority spin.", "HSE06's state is the lower of two that were found with the d or f orbitals filled differently, by 9 meV per atom.", "The structure was relaxed as a metal's, since r²SCAN leaves it no gap.", "The remaining notes are on the crystal's structure and ground state.", "The ground state's moments on plutonium are the spins alone, without the orbital moments that spin–orbit coupling brings. The real moments on plutonium, and their order, may be quite different, or they may vanish.", "The magnetic order is undecided, since the lowest states are too close to rank with confidence.", "The gap depends on the order: in r²SCAN and on the same k-points, another state, with opposed spins and no net moment, has a gap of 0.36 eV.", "The ground state's bands, in r²SCAN, touch or overlap only slightly, and that functional can close a real gap."]}, "run_times": {"this_property": ["HSE06 single point with band energies, 2 runs (8 atoms, 80 k-points, bands at 10 k-points, spin-polarised): 11 to 18 min each on 16 vCPUs.", "PBEsol+U single point, 2 runs (8 atoms, 12 k-points, spin-polarised): 11 to 96 s each on 4 vCPUs (Intel Xeon).", "PBEsol+U search for the lowest filling of the orbitals (8 atoms, 12 k-points, spin-polarised, light settings): 4.0 min on 4 vCPUs (Intel Xeon).", "Together these used 8.0 vCPU-hours."]}}